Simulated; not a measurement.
{"formula": "In3AlAs4", "space_group": "P-43m", "property": "a dopant's or impurity's charge states, levels and formation energy", "of": {"defect": "Co on In's site"}, "series": ["Guests on In's site in In3AlAs4 (P-43m)", "Co on In's site in different crystals"], "results": {"r²SCAN+rVV10": {"method": {"name": "r²SCAN+rVV10 supercell at one k-point, searched from several starting structures in PBEsol, corrected for its size, and set against HSE06's band edges", "program": "VASP 6.6.1 for the supercells and the alignment of the band edges, and our DFT code for the host's permittivities, gap in HSE06 and competing phases, with our own scripts for the search, the relaxations and the size correction", "known_error": "As it's run here, against 45 measured levels of 3d metals on a site (19 in Si or Ge), this method was 0.21 eV off on average, or 17% of the gap (101% at worst), and mostly too high, where guessing mid-gap is 24% off. Any that it didn't find in the gap (8) count as at its edge. That missed our pass mark, since it often mistook the change from one guest to another. As it's run here, 30 levels of 3d metals were 0.19 eV from measured ones on average, or 22% of their mean depth, and mostly too high. Any that it didn't find in the gap (1) count as at its edge. The tests of the method as it's run here weren't blind: the calculation, and our rules for which values count, were refined after results on those cases had been seen, though nothing was fitted to them. With earlier builds and no larger supercell, a blind test passed our mark on 28 levels of Ti to Cu, nearly all in tetrahedral semiconductors, whose depths were 0.18 eV from measured ones on average (21% of the mean depth), though both in gaps of over 3.5 eV were 0.8 eV too high. Formation energies were checked only for 8 interstitial 3d metals in Si, and were 0.43 eV (16%) from measured ones on average, and mostly too low.", "formation_energies": "They are VASP's, all shifted by under 0.01 eV, which is our DFT code's difference from it on single points at a charge of −1, each with its own elements. That is because VASP's PAW files here are lighter."}, "values": {"host_band_gap_in_HSE06_eV": 1.04, "stable_charges": [0, -1], "transition_levels": [{"charges": "0/-1", "above_valence_band_eV": 0.22, "below_conduction_band_eV": 0.82}], "formation_energy_with_fermi_level_at_valence_band_top_eV": {"+2": 2.42, "+1": 2.02, "0": 1.86, "-1": 2.08, "-2": 3.78}, "formation_energy_with_fermi_level_in_mid_gap_eV": 1.56, "growth_for_these_energies": {"favours_the_defect": "most", "chemical_potentials_from_elements_at_0_K_eV": {"Co": -0.23, "In": -0.37}, "in_equilibrium_with": ["the phases into which the crystal would decompose, in its place", "solid CoAs₂ from the Materials Project", "solid InAs from the Materials Project", "solid CoAl from the Materials Project", "solid AlAs from the Materials Project"]}, "unpaired_electrons": {"0": null, "-1": 3}}, "bader_charges": {"method": "Bader's partition of r²SCAN+rVV10's density in our DFT code, on VASP's structures and spins, in units of e. They are usually much smaller than formal charges.", "by_the_cell's_charge": {"0": {"guest": 0.53, "atom_that_it_replaces": 0.84, "nearest_neighbours": [{"element": "As", "count": 4, "mean_charge": -1.05, "in_the_perfect_crystal": -1.15}]}, "−1": {"guest": 0.57, "atom_that_it_replaces": 0.84, "nearest_neighbours": [{"element": "As", "count": 4, "mean_charge": -1.13, "in_the_perfect_crystal": -1.15}]}}}, "second_code": {"method": "Our DFT code repeated the stable states in r²SCAN+rVV10 as single points on VASP's structures and spins, with its own PAW files and its own energies of the elements. It then searched each for a lower electronic state, with the spin free and the atoms held. The structures, the band edges, any change in a larger supercell and any hydrogen-like estimate are taken from the first calculation, so those aren't checked.", "levels_above_valence_band": {"(0/−1)": {"VASP_eV": 0.22, "dft_eV": 0.2, "difference_as_percent_of_the_gap": -1.3}}, "formation_energy_from_the_elements_in_mid_gap": {"VASP_eV": 1.69, "dft_eV": 1.69, "difference_as_percent": 0.1}, "search_by_charge": {"0": "It found no state more than 0.05 eV lower.", "−1": "It found no state more than 0.05 eV lower."}}}, "HSE06": {"method": {"name": "HSE06 supercell at one k-point, with the atoms relaxed from where r²SCAN+rVV10 left them after a search in PBEsol, and corrected for its size", "program": "Our DFT code, after the semilocal runs in VASP 6.6.1, with our own scripts for the search, the relaxations and the size correction", "known_error": "As it's run here, against 45 measured levels of 3d metals on a site (19 in Si or Ge), this method was 0.18 eV off on average, or 16% of the gap (101% at worst), where guessing mid-gap is 24% off. Any that it didn't find in the gap (7) count as at its edge. That missed our pass mark, since it often mistook the change from one guest to another. As it's run here, 30 levels of 3d metals were 0.18 eV from measured ones on average, or 21% of their mean depth. Any that it didn't find in the gap (5) count as at its edge. The tests of the method as it's run here weren't blind: the calculation, and our rules for which values count, were refined after results on those cases had been seen, though nothing was fitted to them."}, "values": {"host_band_gap_eV": 1.04, "stable_charges": [0, -1], "further_charges_may_be_stable": true, "transition_levels": [{"charges": "0/-1", "above_valence_band_eV": null, "below_conduction_band_eV": null}]}}, "DD-RSH-CAM": {"method": {"name": "DD-RSH-CAM supercell at one k-point, with the atoms relaxed from where r²SCAN+rVV10 left them after a search in PBEsol, and corrected for its size", "program": "Our DFT code, after the semilocal runs in VASP 6.6.1, with our own scripts for the search, the relaxations and the size correction", "known_error": "As it's run here, against 42 measured levels of 3d metals on a site (19 in Si or Ge), this method was 0.23 eV off on average, or 19% of the gap (89% at worst), where guessing mid-gap is 24% off. Any that it didn't find in the gap (7) count as at its edge. That missed our pass mark, since it often mistook the change from one guest to another. It gave no value for 3 more. As it's run here, 27 levels of 3d metals were 0.44 eV from measured ones on average, or 51% of their mean depth. We count that as a miss. Any that it didn't find in the gap (7) count as at its edge. It gave no value for 3 more, which may be the harder ones. The tests of the method as it's run here weren't blind: the calculation, and our rules for which values count, were refined after results on those cases had been seen, though nothing was fitted to them."}, "values": {"host_band_gap_eV": 1.15, "stable_charges": [0, -1], "further_charges_may_be_stable": true, "transition_levels": [{"charges": "0/-1", "above_valence_band_eV": null, "below_conduction_band_eV": null}]}}}, "agreement": "The functionals r²SCAN+rVV10, HSE06 and DD-RSH-CAM agree that this defect can turn negative (an acceptor level), and that it is stable at a charge of 0 and −1. A level counts here however deep it is, and needn't dope the crystal. Further charges may be stable in HSE06 and DD-RSH-CAM. No level has a value in two of them. Levels that aren't settled in HSE06 and DD-RSH-CAM are left out of this comparison, and may differ more. These results aren't independent: the hybrids start from r²SCAN+rVV10's structures and spins, or from each other's, and try no other charge, and r²SCAN+rVV10 takes HSE06's band edges.", "formation_energy_from_the_elements_in_mid_gap": {"about": "The guest comes from its element at 0 K, and any atom that it replaces returns to its own, so no compound limits their chemical potentials. The Fermi level is in the middle of HSE06's gap, and each method has its own lowest charge there. The elements have r²SCAN's structures and magnetic orders in each method, but for weak moments and moves worth under 0.05 eV, and any change that r²SCAN found in a larger supercell is added in each. Unless it's noted otherwise, the r²SCAN and rev-vdW-DF2 values are VASP's, shifted by our DFT code's difference from it on single points in r²SCAN. The HSE06 value comes from the same code and supercells as its levels, with no dispersion forces. The rev-vdW-DF2 value comes from single points in VASP on r²SCAN's structures and spins, at each charge within 0.5 eV of the lowest in r²SCAN. HSE06's and rev-vdW-DF2's formation energies haven't been checked against measurements.", "r²SCAN+rVV10": {"program": "VASP, shifted towards our DFT code", "charge": -1, "energy_eV": 1.69}, "HSE06": {"no_value": "It isn't settled in this method."}, "rev-vdW-DF2": {"program": "VASP, shifted towards our DFT code", "charge": -1, "energy_eV": 1.68}, "agreement": {"on_the_sign": "they agree", "spread_eV": 0.01, "spread_as_percent_of_the_mean_size": 1}}, "explaining_quantities": {"about": "These are for the first supercell, and the charges that came out stable, except those whose energy is only an estimate. Each functional relaxes from the last one's structure, and stops once it's predicted to gain under 8 meV more (16 in r²SCAN, after its first step), so distances may be a few hundredths of an Å off its own minimum, or still the last one's. One k-point can split bonds that should be equal, by as much as 6% for a soft centre in a narrow gap, and so a splitting of that size doesn't show a real distortion. A guest's move off its site may be false too. Orbitals are Kohn–Sham ones at the supercell's one k-point, which misses the band edges, and count from that functional's own valence-band top with no correction for the cell's charge, so they aren't transition levels. The nearest atoms needn't all be bonded.", "host_band_edges_on_r²SCAN+rVV10's_structure_with_the_mean_potentials_aligned": {"r²SCAN+rVV10": {"valence_band_top_eV": 0.0, "conduction_band_bottom_eV": 0.74}, "HSE06": {"valence_band_top_eV": -0.17, "conduction_band_bottom_eV": 0.87}}, "host_static_permittivity_in_r²SCAN_principal_values": [13.6, 13.6, 13.6], "r²SCAN+rVV10": {"moments_and_shares": "within VASP's atomic spheres", "nearest_atoms_of_the_replaced_atom_Å": {"As": [2.62, 2.62, 2.62, 2.63]}, "by_charge": {"0": {"is_settled": false, "nearest_atoms_Å": {"As": [2.39, 2.39, 2.39, 2.39]}, "guest_off_its_site_Å": 0.01, "largest_move_of_a_host_atom_Å": 0.26, "the_cell's_moment_μB": 2, "moment_on_the_guest_μB": 1.95, "highest_filled_orbital": {"eV": -0.29, "percent_on_the_guest": 17}, "lowest_empty_orbital": {"eV": 0.02, "percent_on_the_guest": 27}}, "-1": {"nearest_atoms_Å": {"As": [2.39, 2.39, 2.39, 2.39]}, "guest_off_its_site_Å": 0.0, "largest_move_of_a_host_atom_Å": 0.24, "the_cell's_moment_μB": 3, "moment_on_the_guest_μB": 2.25, "highest_filled_orbital": {"eV": -0.06, "percent_on_the_guest": 23}, "lowest_empty_orbital": {"eV": 1.41, "percent_on_the_guest": 75}}}}, "HSE06": {"moments_and_shares": "Hirshfeld's and Voronoi's, in our DFT code", "nearest_atoms_of_the_replaced_atom_Å": {"As": [2.62, 2.62, 2.62, 2.63]}, "by_charge": {"-1": {"is_settled": false, "nearest_atoms_Å": {"As": [2.46, 2.46, 2.46, 2.46]}, "guest_off_its_site_Å": 0.0, "largest_move_of_a_host_atom_Å": 0.16, "the_cell's_moment_μB": 3, "moment_on_the_guest_μB": 2.56, "highest_filled_orbital": {"eV": -0.26, "percent_on_the_guest": 8}, "lowest_empty_orbital": {"eV": 2.24, "percent_on_the_guest": 35}}}}, "DD-RSH-CAM": {"moments_and_shares": "Hirshfeld's and Voronoi's, in our DFT code", "nearest_atoms_of_the_replaced_atom_Å": {"As": [2.62, 2.62, 2.62, 2.63]}, "by_charge": {"-1": {"is_settled": false, "nearest_atoms_Å": {"As": [2.51, 2.51, 2.51, 2.51]}, "guest_off_its_site_Å": 0.0, "largest_move_of_a_host_atom_Å": 0.12, "the_cell's_moment_μB": 3, "moment_on_the_guest_μB": 2.81, "highest_filled_orbital": {"eV": -0.32, "percent_on_the_guest": 5}, "lowest_empty_orbital": {"eV": 2.52, "percent_on_the_guest": 3}}}}}, "structure": {"host": {"relaxed_in": "r²SCAN+rVV10", "relaxed_by": "our DFT code", "cell": {"a": 5.973}, "sites": [["In", "3c", 0, 0.5, 0.5], ["Al", "1a", 0, 0, 0], ["As", "4e", 0.2392, 0.2392, 0.2392]], "starting_structure": "an ordered model of a disordered alloy, made by putting other elements into a structure from the Materials Project or the Crystallography Open Database and relaxing it with the learned potential PET-OMat"}, "defect_in_r²SCAN+rVV10": {"supercell_vectors_Å": [[-5.973, -5.973, 5.973], [-5.973, 5.973, 5.973], [-5.973, 0.0, -11.945]], "the_16_nearest_atoms_from_the_guest_by_charge_Å": {"0, not settled": [["As", 1.21, 1.45, 1.46], ["As", -1.21, 1.46, -1.45], ["As", 1.25, -1.44, -1.45], ["As", -1.23, -1.45, 1.45], ["In", -2.9, 2.92, -0.01], ["In", 2.9, 2.92, 0.01], ["In", -2.9, 0.0, -2.93], ["In", -2.89, -2.94, 0.01], ["In", 2.9, 0.0, 2.93], ["In", 2.9, -2.94, -0.01], ["In", -2.9, -0.02, 2.95], ["In", 2.91, -0.02, -2.95], ["Al", 0.02, -2.97, -2.98], ["Al", -0.01, -2.98, 2.98], ["Al", -0.03, 2.98, 2.98], ["Al", 0.04, 2.98, -2.98]], "-1": [["As", 1.28, 1.42, 1.43], ["As", -1.28, 1.42, -1.43], ["As", 1.28, -1.43, -1.42], ["As", -1.28, -1.43, 1.42], ["In", -2.92, 2.92, -0.03], ["In", 2.92, 2.92, 0.02], ["In", 2.93, 0.02, 2.93], ["In", -2.93, 0.02, -2.93], ["In", -2.93, -0.04, 2.94], ["In", -2.92, -2.95, 0.03], ["In", 2.93, -2.95, -0.04], ["In", 2.93, -0.04, -2.95], ["Al", 0.0, 2.94, 2.94], ["Al", 0.0, 2.94, -2.94], ["Al", -0.02, -2.95, 2.94], ["Al", 0.02, -2.95, -2.94]]}}}, "notes": {"on all the methods": ["Charges from +4 to −4 were calculated, in a supercell of 48 atoms whose images lie 10.3 Å apart. There, at one mean-value k-point, away from Γ, VASP relaxed 59 defect structures with PBEsol, and then, with r²SCAN+rVV10, the best at each charge that the defect held. A relaxation stops, often at its first step in the second functional, once it is predicted to gain under 4 meV more in the first or 8 meV in the second (16 after its first step), and that gain is counted. One that runs out of steps may have up to 50 meV left. The size correction (after Kumagai and Oba) uses a static permittivity of 13.6. Of the structures in PBEsol, 12 began from random distortions, at charges of +1, 0 and −1. Where PBEsol left other forms near the best there, the lowest few were relaxed in r²SCAN+rVV10 too. That stage found no clearly lower state that is counted.", "With r²SCAN+rVV10, VASP also ran the states that are stable or nearly so in a larger supercell, of 96 atoms whose images lie 14.6 Å apart, but at a charge of 0, a carrier that was held in the first cell didn't stay localised there by our test, which can be too strict. So they all keep the first cell's energies, of which that state's is less sure than usual.", "An electron that might trap itself beside it wasn't sought.", "Only the nearest neighbours are listed, so longer bonds may be left out.", "Every value leaves out spin–orbit coupling, which in r²SCAN+rVV10 narrows the host's gap by 0.10 eV (14%).", "The host was relaxed with its symmetry kept. On a coarser k-mesh that both codes took, VASP's gap with the supercell's PAW files differs from our DFT code's in HSE06 by −0.013 eV (−1.3%), and in DD-RSH-CAM by −0.074 eV (−6.4%). The conduction-band bottom is set by our DFT code's gap, so depths below it from VASP's cells would change by as much against VASP's own.", "DD-RSH-CAM's share of exact exchange comes from the electronic permittivity in r²SCAN, and wasn't made self-consistent. Fitted to the screening in the random-phase approximation on r²SCAN's bands, its inverse range is 1.17 Å⁻¹.", "The search can still miss a lower structure. In 91 settled defects of a random sample, twelve further random starting structures at each charge that they held lowered the least energy at some Fermi level by over 0.1 eV in 11, in r²SCAN's first supercell. The median of those falls was 0.4 eV (17% of the gap), and the largest 1.9 eV. Counting unstable charges too, 27 of 424 states fell by over 0.1 eV. This record's values include no such further random structures.", "These energies are the first supercell's alone, at one k-point. ", "To scale any error here, 0.1 eV is 9.6% of this crystal's gap in HSE06. The tests and other runs of ours that the methods' notes cite mostly used earlier builds of the programs."], "on r²SCAN+rVV10": ["Aligned by the mean electrostatic potential, HSE06's valence-band top lies 0.17 eV below r²SCAN+rVV10's, and its conduction-band bottom 0.13 eV above r²SCAN+rVV10's, whose gap is 0.74 eV with the supercell's settings. Unless it is said below, a deep level stays put while those edges move, so its depth changes by that edge's shift.", "No positive state was found to be stable in the gap (though the crossing (+1/0) lies only 0.16 eV inside the valence band).", "At a charge of 0, with two unpaired electrons and 93% of the atoms' spin on one Co, it has 4 As at 2.39 Å, where In had 4 As at 2.63 Å. At a charge of −1, with three unpaired electrons and 88% of the atoms' spin on one Co, it has 4 As at 2.39 Å, where In had 4 As at 2.63 Å.", "These energies put the crystal 8 meV per atom above its competing phases of other formulas, which is within the functional's error, so it is taken as level with them, which narrows the chemical potentials' range or fixes them.", "The following capture's numbers are only for information, and aren't settled, since a carrier didn't stay localised in the larger supercell. At a charge of 0 the defect can capture an electron from the conduction-band bottom, which frees 0.82 eV. The atoms then move, by 1.9 amu^½ Å in mass-weighted distance, and give 0.10 eV to phonons, so the emission peaks at 0.72 eV. Of that relaxation, 0.03 eV is the correction for the cell's size, mostly for the ions' polarisation beyond it. The motion and its forces are only those within the cell. They relax too little within the cell for the phonons' energy to be told from noise, but by a classical estimate the band is 0.17 eV wide at half its height at 300 K. As it came, that energy is 22 meV, for a Huang–Rhys factor of 4.7, which is only for information. The two states' parabolas cross 1.2 eV up, which is the classical barrier to capture without light. Any error in HSE06's gap passes into these energies.", "Where Co has a partly filled d or f shell, its levels are less sure, since r²SCAN misplaces such a shell. The spin isn't settled, since with four unpaired electrons the charge of 0 lies only about 0.09 eV higher than with two.", "With the Fermi level at the valence-band top, the formation energy is 4.89 eV at a charge of +4, 3.21 eV at +3, 6.44 eV at −3 and 9.12 eV at −4. By these runs those charges are never stable, and in a larger cell the defect may not keep them.", "The chemical potentials rest on energies at 0 K in r²SCAN+rVV10, by our DFT code, of the elements, the host and any competing phases, each relaxed within its symmetry and searched for lower magnetic states in small cells. Those phases were picked from lists of known and predicted crystals by earlier calculations and learned potentials' estimates, so one may have been missed. Unmeasured cells that seem to be only the host with a little of the guest weren't counted."], "on HSE06": ["Our DFT code then relaxed the perfect cell and twelve of the defect's structures in HSE06, on the same lattice but without dispersion forces. The perfect cell's atoms hardly moved. The valence-band top and the gap of 1.04 eV are HSE06's by our DFT code for the crystal's own cell, whose atoms were relaxed likewise, but on a k-mesh and with its symmetry kept. That hardly changed the gap.", "At each structure's end our DFT code searched for a lower electronic state, with the net spin free. The atoms were held in that search, so it can miss a state that is lower only once they have moved. At a charge of +4 the state that counts is that search's, with opposed moments and no net spin, and lies 0.73 eV below the state with no net spin from which the search began, which is part of its gain on relaxing. At a charge of +2 the state that counts is that search's, with opposed moments and no net spin, and lies 0.73 eV below the state with no net spin from which the search began, which is part of its gain on relaxing. At a charge of −4 it found a state 0.22 eV lower, with a net moment of 0.0 μB, which isn't counted, since a carrier is in a band or a wide orbital there, which gains too much by exchange with itself in so small a cell.", "As the Fermi level rises through the gap, the defect's charge goes from 0 to −1. (0/−1) isn't settled: at a charge of 0, a further hole may well be held like the one before it, but this method can't show by how much. It isn't known whether the defect can turn positive.", "Counting from the valence-band top, the study from r²SCAN+rVV10's energies, in the same gap, has (0/−1) at 0.22 eV.", "At a charge of −1, with three unpaired electrons and 86% of the atoms' spin on one Co, it has 4 As at 2.46 Å, where In had 4 As at 2.63 Å.", "In HSE06 some of the charge is in a band at a charge of +3 and −3, so those are left out.", "The defect's own relaxation in HSE06 gained 0.76 eV at +4, 0.74 eV at +2, 0.12 eV at +1, 0.07 eV at 0, 0.10 eV at −1, 0.03 eV at −2 and 0.01 eV at −4.", "Where Co has a partly filled d or f shell, its levels are less sure, since its starting structures and spins come from semilocal functionals, and a hybrid too can misplace such a shell.", "These further numbers aren't settled. By HSE06's own states, at +4, +3, +2, +1, 0, −1, −2, −3 and −4, (0/−1) lies 0.03 eV inside the valence band. The energy of so spread a hole depends on the cell. At its one k-point, the perfect crystal's highest filled level lies 0.51 eV below the valence-band top, and the hole gains up to 0.10 eV by exchange with itself."], "on DD-RSH-CAM": ["Our DFT code then relaxed the perfect cell and twelve of the defect's structures in DD-RSH-CAM, on the same lattice but without dispersion forces. The perfect cell's atoms hardly moved. The valence-band top and the gap of 1.15 eV are DD-RSH-CAM's by our DFT code for the crystal's own cell, whose atoms were relaxed likewise, but on a k-mesh and with its symmetry kept. That hardly changed the gap. DD-RSH-CAM's share of exact exchange falls from 100% at short range to 9% at long range, which is the inverse of the crystal's electronic permittivity, and is half way between at 0.4 Å.", "At each structure's end our DFT code searched for a lower electronic state, with the net spin free. The atoms were held in that search, so it can miss a state that is lower only once they have moved. At a charge of +4 it found a state 2.75 eV lower, with a net moment of 0.0 μB, which isn't counted, since a carrier is in a band or a wide orbital there, which gains too much by exchange with itself in so small a cell. At a charge of +2 the state that counts is that search's, with opposed moments and no net spin, and lies 3.20 eV below the state with no net spin from which the search began, which is part of its gain on relaxing. At a charge of −2 it found a state 0.22 eV lower, with a net moment of 2.0 μB, which isn't counted, since a carrier is in a band or a wide orbital there, which gains too much by exchange with itself in so small a cell.", "As the Fermi level rises through the gap, the defect's charge goes from 0 to −1. (0/−1) isn't settled: at a charge of 0, a further hole may well be held like the one before it, but this method can't show by how much. It isn't known whether the defect can turn positive.", "Counting from the valence-band top, the study from r²SCAN+rVV10's energies, in HSE06's gap of 1.0 eV, has (0/−1) at 0.22 eV. That puts (0/−1) 0.82 eV below HSE06's conduction-band bottom.", "At a charge of −1, with three unpaired electrons and 94% of the atoms' spin on one Co, it has 4 As at 2.51 Å, where In had 4 As at 2.63 Å.", "In DD-RSH-CAM some of the charge is in a band at a charge of +3, −3 and −4, so those are left out.", "The defect's own relaxation in DD-RSH-CAM gained 0.28 eV at +4, 3.49 eV at +2, 0.49 eV at +1, 0.28 eV at 0, 0.27 eV at −1 and 0.09 eV at −2.", "Where Co has a partly filled d or f shell, its levels are less sure, since its starting structures and spins come from semilocal functionals, and a hybrid too can misplace such a shell.", "These further numbers aren't settled. By DD-RSH-CAM's own states, at +4, +3, +2, +1, 0, −1, −2, −3 and −4, (0/−1) lies 0.05 eV inside the valence band. The energy of so spread a hole depends on the cell. At its one k-point, the perfect crystal's highest filled level lies 0.50 eV below the valence-band top, and the hole gains up to 0.16 eV by exchange with itself."]}, "run_times": ["HSE06 single point, with a search for lower states, in our DFT code (48 atoms): 263 s on 8 vCPUs (AMD EPYC).", "HSE06 relaxation, with a search for lower states, in our DFT code, 13 runs (48 atoms): 142 to 4,761 s each on 8 vCPUs (AMD EPYC, Intel Xeon).", "HSE06 band edges of the host in our DFT code, 2 runs (8 atoms): 15 to 27 s each on 16 vCPUs (Intel Xeon).", "HSE06 relaxation of the host's own cell in our DFT code (8 atoms): 22 s on 8 vCPUs (Intel Xeon).", "DD-RSH-CAM single point, with a search for lower states, in our DFT code (48 atoms): 393 s on 8 vCPUs (Intel Xeon).", "DD-RSH-CAM relaxation, with a search for lower states, in our DFT code, 13 runs (48 atoms): 282 to 12,865 s each on 8 vCPUs (AMD EPYC, Intel Xeon).", "DD-RSH-CAM band edges of the host in our DFT code, 2 runs (8 atoms): 15 to 18 s each on 16 vCPUs (AMD EPYC).", "DD-RSH-CAM relaxation of the host's own cell in our DFT code (8 atoms): 57 s on 8 vCPUs (Intel Xeon).", "HSE06 single point of a reference in our DFT code, 2 runs (1 to 2 atoms): 20 to 239 s each on 8 vCPUs (AMD EPYC).", "r²SCAN+rVV10 single point, with a search for lower states, in our DFT code, 3 runs (48 atoms): 76 to 138 s each on 8 vCPUs (AMD EPYC, Intel Xeon).", "r²SCAN+rVV10 single point of a reference in our DFT code, 2 runs (1 to 2 atoms): 5 to 22 s each on 8 vCPUs (AMD EPYC)."]}